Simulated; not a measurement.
{"formula": "SrCaGa2N2", "space_group": "P4mm", "property": "band gap", "method": {"name": "HSE06, without phonons or spin–orbit coupling", "program": "dft", "known_error": "In our tests HSE06 closed several narrow gaps, of up to 0.3 eV, and an optical one of 0.75 eV. A zero can also be false where the real crystal has a lower symmetry."}, "notes": ["The calculation keeps the crystal's symmetry, so it could miss a gap that needs orbitals or charges to order, or atoms to pair."], "structure": {"cell": {"a": 3.691, "c": 7.627}, "sites": [["Sr", "1a", 0, 0, 0], ["Ca", "1b", 0.5, 0.5, 0.3066], ["Ga", "1a", 0, 0, 0.5709], ["Ga", "1b", 0.5, 0.5, 0.7326], ["N", "1a", 0, 0, 0.3299], ["N", "1b", 0.5, 0.5, 0.9745]], "relaxed_in": "r²SCAN", "starting_structure": "a calculated one from the Open Quantum Materials Database"}, "values": {"band_gap_eV": 0.0}, "ground_state": {"method": "r²SCAN", "program": "dft", "energy_above_hull_meV_per_atom": 50, "band_gap_eV": 0.0, "magnetic_order": "none"}, "run_times": {"this_property": ["HSE06 single point with band energies (6 atoms, 144 k-points, bands at 4 k-points): 47 s on 16 vCPUs (AMD EPYC)."]}}